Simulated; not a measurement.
{"formula": "Sc2SiS", "space_group": "Cmcm", "property": "orbital make-up of the electronic states", "method": {"name": "r²SCAN, with Löwdin's projections of the states", "program": "our DFT code", "known_error": "In our tests on 61 crystals, our DFT code and VASP agreed within 0.05 eV on a centre and 1 point on a share nine times in ten, but another choice of orbitals often changes a share by 10 to 60% of itself, and typically moves a centre by 0.1 eV, or by 0.3 for an early metal's d and 0.7 for a metal's p."}, "notes": ["Our DFT code projects the states on free atoms' orbitals, made orthogonal by Löwdin's method, and our own script averages over energy, so counts and shares are approximate.", "A shell's centre is the mean energy of the middle 80% of its filled states, over all its element's atoms, and its marks are the means around their 10% and 90% points. Its count includes its share of the bonds, so a formally empty shell has one too.", "Energies are from the Fermi level, and states are counted down to −17 eV. A shell may have gaps between its marks, so its centre is a mean and needn't be a level. Weight in a distant band can pull a mark far out, and the centre too.", "Densities of states are of both spins, and are converged to about 5%, except beside narrow peaks and in dips. Those at the Fermi level are averaged over about 0.1 eV, so beside a steep edge they take in its tail.", "The rest of the states lies in shells that aren't named, such as most elements' outer s, or in no orbital, as between the atoms. Most metals' empty p shells aren't projected on, so their neighbours' counts and shares take in part of that weight.", "The d shell of Sc is wide enough to take in part of the neighbours' states, so its weight in the filled states and at the Fermi level can be too high."], "structure": {"cell": {"a": 3.81, "b": 20.342, "c": 3.697}, "sites": [["Sc", "4c", 0, 0.0663, 0.25], ["Sc", "4c", 0, 0.3228, 0.25], ["Si", "4c", 0, 0.4586, 0.25], ["S", "4c", 0, 0.1918, 0.25]], "relaxed_in": "r²SCAN", "starting_structure": "a calculated one from the Alexandria database"}, "values": {"filled_shells": {"Sc 3d": {"electrons_per_atom": 2.0, "centre_eV": -2.7, "lower_mark_eV": -7.6, "upper_mark_eV": -0.3}, "Si 3p": {"electrons_per_atom": 3.1, "centre_eV": -3.38, "lower_mark_eV": -7.1, "upper_mark_eV": -1.4}, "S 3p": {"electrons_per_atom": 4.8, "centre_eV": -5.17, "lower_mark_eV": -6.5, "upper_mark_eV": -4.0}}, "states_at_the_fermi_level_per_eV_per_atom": 0.44, "mean_states_per_eV_per_atom_in_ranges_from_the_fermi_level": {"−1.5 to 0 eV": 0.38, "−0.3 to 0 eV": 0.49, "0 to 0.3 eV": 0.48, "0 to 1.5 eV": 0.63}, "shares_at_the_fermi_level_percent": {"Sc 3d": 81, "Si 3p": 7, "S 3p": 4, "the rest": 8}, "states_at_the_fermi_level_per_eV_per_atom_of_its_element": {"Sc 3d": 0.72, "Si 3p": 0.12, "S 3p": 0.065}}, "ground_state": {"method": "r²SCAN", "program": "our DFT code", "energy_above_hull_meV_per_atom": 0, "magnetic_order": "none"}, "notes_on_the_results": {"notes": ["Within 1.5 eV of the Fermi level the density of states, per eV and atom and averaged over about 0.1 eV, is highest (1.11) at the upper end of that range. Within 1.5 eV of the Fermi level it is lowest (0.14) at the lower end of that range."]}, "run_times": {"this_property": ["Our DFT code, r²SCAN single point with density of states (8 atoms, 10×10×10 k-mesh, 18×18×18 k-mesh for the density of states): 27 s on 16 vCPUs (AMD EPYC)."]}}